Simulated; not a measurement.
{"formula": "YbPt2Si2", "space_group": "I4/mmm", "property": "electric field gradients and quadrupole couplings", "method": {"name": "r²SCAN", "program": "dft", "known_error": "These runs use's own PAW data, which differ from the ground state's."}, "notes": ["The gradients are for atoms at rest. Vzz is the tensor's principal value of largest size.", "Spin–orbit coupling is left out, which can move the gradients at and beside Yb and Pt. In our tests it moved some heavy elements' by next to nothing, and Bi's in Bi₂Se₃ by over half.", "We haven't compared a gradient at Pt with measurement, so the known error doesn't cover it.", "The remaining notes are on the crystal's structure and ground state.", "A real form can lie above another if it is made at high pressure or temperature. DFT can also misrank two forms, as r²SCAN puts rutile above anatase, and hcp Co above bcc.", "r²SCAN binds trivalent Yb too weakly, by about 0.6 eV for each Yb atom beyond its usual error, and divalent YbCl₂ by 0.4, in our tests against measurement. It also puts Yb's filled 4f levels too high, which narrows the gap of a compound of divalent Yb or closes it."], "caution": "Some of these results are doubtful; see the notes after them.", "values": {"sites": {"Yb": {"Vzz_1e21_V_per_m2": null}, "Pt": {"Vzz_1e21_V_per_m2": -5.0, "asymmetry": 0.0, "Vzz_axis": "along c"}, "Si": {"Vzz_1e21_V_per_m2": 0.28, "asymmetry": 0.0}}}, "structure": {"cell": {"a": 4.171, "c": 9.821}, "sites": [["Yb", "2a", 0, 0, 0], ["Pt", "4d", 0, 0.5, 0.25], ["Si", "4e", 0, 0, 0.3802]], "relaxed_in": "r²SCAN", "starting_structure": "a calculated one from the Materials Project"}, "ground_state": {"method": "r²SCAN", "program": "dft", "energy_above_hull_meV_per_atom": 60, "magnetic_order": "none"}, "notes_on_the_results": {"notes": ["In 10²¹ V/m², Vzz comes out as −3.84 (asymmetry 0.00) at Yb. That isn't given as a value, since the f shell may be partly filled, and this calculation can't be relied on for which of its orbitals are filled.", "By Löwdin's projections in the DFT code, Pt's d orbitals hold 8.99 electrons, and dxy + dx²−y² − (dxz + dyz)/2 − dz² is −0.01, with z along the axis of Vzz. These counts move charge from anions to cations, so they compare only between sites with like neighbours, and to about 0.03 electron. A positive imbalance makes Vzz more positive, but uneven p orbitals, which aren't counted, often outweigh it.", "The gradient at Pt is what is left of large parts that cancel.", "At Si, a coarser mesh of k-points may change the gradient by up to a quarter, or by 0.04 × 10²¹ V/m² where it is small.", "The remaining notes are on the crystal's structure and ground state.", "The crystal lies 60 meV per atom above another structure of this formula, one built by analogy with a form of ErPt₂Si₂, in space group P4/nmm.", "Spin–orbit coupling takes the ground state's density of states at the Fermi level from 0.79 to 1.20 per eV per atom. So large a change may come from a sharp peak, and is then unreliable."]}, "run_times": {"this_property": ["r²SCAN single point with electric field gradients (5 atoms, 4,800 k-points): 36 s on 4 vCPUs (Intel Xeon).", "r²SCAN single point with electric field gradients on a coarser k-mesh as a check (5 atoms, 2,025 k-points): 44 s on 4 vCPUs (Intel Xeon).", "r²SCAN single point (5 atoms, 1,125 k-points): 17 s on 4 vCPUs (AMD EPYC).", "Together these used 6.5 vCPU-minutes."]}}